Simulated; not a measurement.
{"formula": "BaCuFeF7", "space_group": "C2", "property": "effective masses", "method": {"name": "r²SCAN+U without spin–orbit coupling or phonons, as the bare bands' conductivity masses, averaged over each edge's carriers at 300 K", "program": "The DFT code and BoltzTraP2 26.3.1"}, "notes": ["A carrier's mass is the harmonic mean over directions.", "The distance to the next band is the least at one k-point, among the states within 0.1 eV of the edge.", "The moments are held in their order, which a real crystal may have lost at 300 K. Another order, even of nearly the same energy, can halve or double a heavy mass.", "Values are capped at 50 mₑ. A heavier mass is only rough, and the interpolation's noise can make it far too light.", "These masses can depend strongly on the U, and with the same U two codes differed by a quarter in one of our tests. Real carriers in such a crystal may hop as small polarons, which are left out.", "The remaining notes are on the crystal's structure and ground state.", "r²SCAN+U can choose the wrong magnetic order, or give one to a crystal that really has none."], "caution": "Some of these results are doubtful; see the notes after them.", "values": {"electron_mass_mₑ": 36, "electron_masses_by_direction_mₑ": {"along b": 25, "along c": 26, "normal to the bc plane": "over 50"}, "electron_density_of_states_mass_mₑ": 14, "effective_density_of_conduction_states_at_300_K_per_cm3": 1.3e+21, "distance_to_the_next_conduction_band_of_its_spin_eV": 0.0, "hole_mass_mₑ": 14, "hole_masses_by_direction_mₑ": {"along b": 7.1, "along c": 14, "normal to the bc plane": "over 50"}, "hole_density_of_states_mass_mₑ": 10, "effective_density_of_valence_states_at_300_K_per_cm3": 8.1e+20, "distance_to_the_next_valence_band_of_its_spin_eV": 0.0}, "structure": {"cell": {"a": 10.683, "b": 9.957, "c": 5.63, "beta": 118.78}, "sites": [["Ba", "2a", 0, 0, 0], ["Ba", "2b", 0, 0.3693, 0.5], ["Cu", "4c", 0.1844, 0.7856, 0.6278], ["Fe", "4c", 0.1919, 0.5752, 0.14], ["F", "2a", 0, 0.4901, 0], ["F", "2b", 0, 0.8645, 0.5], ["F", "4c", 0.1211, 0.6229, 0.7651], ["F", "4c", 0.1245, 0.1414, 0.7611], ["F", "4c", 0.131, 0.7375, 0.2373], ["F", "4c", 0.133, 0.2269, 0.2657], ["F", "4c", 0.2454, 0.48, 0.4767], ["F", "4c", 0.2504, 0.9062, 0.9729]], "relaxed_in": "r²SCAN+U (U = 2.5 eV on Fe)", "starting_structure": "a calculated one from the Alexandria database"}, "ground_state": {"method": "r²SCAN+U", "program": "dft", "energy_above_hull_meV_per_atom": 0, "magnetic_order": "antiferromagnetic"}, "notes_on_the_results": {"notes": ["Electrons: 24.7 mₑ along b, 25.7 along c and 320 normal to the bc plane, with a harmonic mean of 36.4. Their density-of-states mass, with all bands and valleys, is 13.7 mₑ. At the edge's own wavevector, the next band of its spin lies 0.07 eV higher. Among the states within 0.1 eV of the edge, that vertical distance falls to zero.", "Holes: 7.11 mₑ along b, 13.6 along c and over 1200 normal to the bc plane, with a harmonic mean of 13.9. Their density-of-states mass, with all bands and valleys, is 10.2 mₑ. At the edge's own wavevector, the next band of its spin lies 0.13 eV lower. Among the states within 0.1 eV of the edge, that vertical distance falls to zero.", "The gap of these bands, 1.37 eV, is well under HSE06's, 4.25, but HSE06 can overstate the gaps of such compounds, so either may be the nearer.", "The magnetic cell is twice as large as the crystal's primitive cell. That folds the bands, so the next band can be the same one, brought from another wavevector.", "The remaining notes are on the crystal's structure and ground state.", "The crystal has moments on Cu, which has no U, and in our tests on such compounds the gap in r²SCAN+U was typically a third of HSE06's."], "on_the_method": {"known_error": "We have no test on magnets or on bands as narrow as its electrons' and holes', whose masses depend strongly on the functional and the U, and whose real carriers often hop as small polarons."}}, "run_times": {"this_property": ["r²SCAN+U single point with band energies, 6 runs (40 atoms, 84 k-points, spin-polarised): from 94 s (bands at 1 k-point) to 8.9 min (bands at 320 k-points) on 16 vCPUs (AMD EPYC), summing to 27 min.", "BoltzTraP2, band interpolation and Boltzmann transport (40 atoms, 8 bands, 186 irreducible k-points): 5 s on 4 vCPUs (AMD EPYC).", "Together these used 7.3 vCPU-hours."]}}